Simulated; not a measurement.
{"formula": "SrWF6", "space_group": "R-3", "property": "magnetic ground state among collinear orders", "method": {"name": "r²SCAN+U (U = 3 eV on W)", "program": "dft", "known_error": "On oxides and halides with a U in our tests, it told rightly whether a magnet has a net moment or is an antiferromagnet in 158 of 184, missed measured ordered moments by 0.3 μB on average, and gave an order to 10 of 11 that really have none. Its competing phases and elements may have used any of our builds. Put on one zero, their energies agreed within 0.13 meV per atom in nine of ten, but about one magnetic run in fifty ended in another state."}, "notes": ["The moments are spins alone, and a site's is that within a sphere whose radius is about 0.4 of its atom's shortest bond. That holds only a third to three quarters of a 4d or 5d ion's spin.", "The values with spin–orbit coupling rest on a further run, with no atom moved and the spins started along c. All the others leave it out.", "The gap in r²SCAN+U may be too narrow, but a U on Mo or W can also open a gap in a crystal that is really a metal.", "The magnetic orders were compared without spin–orbit coupling, which is strong on W, and can change which is lowest."], "caution": "Some of these results are doubtful; see the notes after them.", "values": {"magnetic_order": "ferromagnetic", "kind_of_order_is_decided_in_this_method": false, "net_moment_μB_per_formula_unit": 2.0, "magnetisation_T": 0.17, "site_moments_μB": {"W": 0.96}, "with_spin_orbit": {"sizes_of_spin_moments_μB": {"W": 0.93}, "net_spin_moment_μB_per_formula_unit": 1.94}, "without_it_on_the_same_k_points": {"sizes_of_spin_moments_μB": {"W": 0.96}, "net_spin_moment_μB_per_formula_unit": 2.0}, "list_of_orders": [{"order": "parallel spins", "energy_meV_per_magnetic_atom": 0}, {"order": "spins opposed in none of the W–W pairs at 5.52 Å and all at 6.20 Å", "energy_meV_per_magnetic_atom": 0.0}, {"order": "spins opposed in 2/3 of the W–W pairs at 5.52 Å and 1/3 at 6.20 Å", "energy_meV_per_magnetic_atom": 0.0}, {"order": "spins opposed in 2/3 of the W–W pairs at 5.52 Å and 2/3 at 6.20 Å", "energy_meV_per_magnetic_atom": 0.1}]}, "structure": {"cell": {"a": 5.52, "c": 15.954}, "sites": [["Sr", "3a", 0, 0, 0], ["W", "3b", 0, 0, 0.5], ["F", "18f", 0.0415, 0.3889, 0.2419]], "relaxed_in": "r²SCAN+U (U = 3 eV on W)", "starting_structure": "a guess, made by putting other elements into another crystal's structure, and relaxing or resizing it with learned potentials"}, "ground_state": {"method": "r²SCAN+U", "program": "dft", "energy_above_hull_meV_per_atom": 0}, "notes_on_the_results": {"notes": ["By their coarse meshes of k-points, the list's energies can be several meV off.", "The lowest orders that were compared lie within 1 meV per magnetic atom of each other, so in this method the crystal would order only below about 10 K, if at all, unless other pairs of spins couple more strongly.", "The magnetic order is undecided, since the lowest states are too close to rank with confidence. One of them has opposed spins and no net moment, and the values are for another.", "This is the lowest state found from five collinear starts. The list's distances and energies, per W, are from rougher runs with fewer k-points, on the structure relaxed from parallel spins. With the full k-points, and relaxed only where that promised a gain, the best other state lies within 0.1 meV per W of it. The gap depends on the order: in r²SCAN+U and on the same k-points, another state, with opposed spins and no net moment, has a gap that is 0.13 eV wider. The list leaves out the state without moments, which lies at +2240.", "The electrons with a U may settle in several states, and this is the lowest that a search found in this cell."]}}